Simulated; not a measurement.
{"material": "amorphous Sc₀.₆Al₀.₄O₁.₅ on Si", "family": "amorphous insulators on silicon, germanium and other cubic channels", "design": {"channel": "Si", "host": "Sc", "guest": "Al", "share": 0.4, "nitrogen": 0}, "what": "one periodic stack of amorphous Sc₀.₆Al₀.₄O₁.₅ and Si(001), with two interfaces", "formula": "Al20Sc30O91Si88", "method": "A stack is periodic, with two abrupt interfaces on Si(001), and has no native oxide, interlayer, hydrogen or fixed charge. The insulator has just enough extra anions to take the electrons of the faces' cut bonds. The insulator was melted and quenched between the faces by the learned potential PET-MAD, with every mass set to 25 u, under restraints that keep the channel whole, its back bonds free of anions, the anions apart and the film unpolarised. Then r²SCAN relaxed it for up to about eight steps at one k-point, with the channel's inner planes held, and lined up the two sides by the potentials at their atoms. The insulator's edges are medians over 6 cells of the glass alone, which PET-MAD quenched and r²SCAN relaxed. They are from PBE0 with 1/ε∞ of exact exchange, in one snapshot of PET-MAD's zero-point and 300 K vibrations. The channel's edges are HSE06's at r²SCAN's lattice, with the valence edge raised as spin–orbit coupling raises r²SCAN's. The code is our DFT code, but for the channel's lattice and spin–orbit shift and the glass's ε∞, which are VASP's.", "check_against_measurements": {"summary": "This method failed its check, against internal photoemission from one group on 12 channels and photoemission from seven groups on silicon. Between channels, a change in the insulator's conduction edge over the channel's valence edge was 0.68 eV off (root mean square), where 0.5 was allowed and predicting no change gives 0.70. A change of insulator was 0.69 eV off for electrons, against 0.64, and 0.87 for holes, against 0.92. Without silica, both were about twice as far off as predicting no change. Against internal photoemission, the conduction edges of insulators other than silica lay 0.5 eV too low on silicon, on average, and 0.5 eV too high on germanium. Barriers for holes were 0.7 eV too high on average, and Al₂O₃'s and HfO₂'s on silicon 0.9 to 2.3 eV too high. Nine of the alloy channels weren't compared, SiGe among them. The channel's gap, which the barrier for electrons subtracts, is unchecked, as are the density, the permittivity and the bonds.", "properties": {}}, "caveats": ["The potential feels no long-range field, and it sets where the ions near the interface end up, and so the interface's dipole. Melting eight pairs again in r²SCAN moved their mean barriers by up to 0.7 eV, and the standard errors leave that out.", "A stack has a gap if r²SCAN gives it over 0.3 eV at its one k-point. The others are averaged in, and the mean is unsound if they are the majority.", "By our own rule, a cell is partly crystallised if its cations' strongest Bragg peak is over half a perfect crystal's. Glassy ones have 0.15 to 0.4 of it, and some lie between.", "The hybrid's gaps of these glasses can miss those of real films by about 2 eV either way. Silica's is 9.9 eV against a measured 8.9 (Afanas'ev and Stesmans, 2000)."], "against_photoemission": "This very pair wasn't compared. In the check's Sc₂O₃ on Si, the insulator's conduction edge over the channel's valence edge is 0.33 eV below one group's measured value, and the barrier for holes is 0.51 eV above what follows from that group's gap of the insulator. This design may miss by another amount.", "this_stack": {"electron_barrier_ev": 1.866, "hole_barrier_ev": 3.469, "r2scan_gap_at_one_k_point_ev": 1.289}, "mean_of_all_stacks": {"electron_barrier_ev": 1.591, "hole_barrier_ev": 3.744, "percent_with_a_gap": 100.0}, "partly_crystallised": false, "strongest_bragg_peak_of_the_cations": 0.216, "mean_atom_of_the_channel_faces": {"bonds_to_insulator_anions": 2.0, "bonds_to_insulator_cations": 0.0, "bonds_along_the_face": 0.0, "share_with_under_four_bonds": 0.0}, "largest_force_left_ev_angstrom": 0.065, "quench_ps": 13.8, "structure_from_learned_potential": {"lattice_angstrom": [[10.88, 0.0, 0.0], [0.0, 10.88, 0.0], [0.0, 0.0, 31.37]], "sites_fractional": [["Si", 0.0248, 0.0296, 0.4306], ["Si", 0.2426, 0.2267, 0.4265], ["Si", 0.988, 0.4686, 0.4377], ["Si", 0.2551, 0.7731, 0.4304], ["Si", 0.464, 0.9757, 0.4369], ["Si", 0.7681, 0.2714, 0.4356], ["Si", 0.5048, 0.525, 0.4377], ["Si", 0.7265, 0.7225, 0.4382], ["Si", 0.1263, 0.3738, 0.3898], ["Si", 0.3749, 0.111, 0.3859], ["Si", 0.1241, 0.8837, 0.387], ["Si", 0.3722, 0.6306, 0.3906], ["Si", 0.6184, 0.3778, 0.395], ["Si", 0.873, 0.1312, 0.3906], ["Si", 0.6224, 0.874, 0.3961], ["Si", 0.8786, 0.6213, 0.396], ["Si", 1.0, 0.2506, 0.3462], ["Si", 0.2483, 0.9978, 0.3428], ["Si", 0.9966, 0.7481, 0.3489], ["Si", 0.2507, 0.5018, 0.3475], ["Si", 0.5016, 0.2502, 0.3484], ["Si", 0.7476, 0.9983, 0.3497], ["Si", 0.502, 0.7523, 0.3479], ["Si", 0.7488, 0.5001, 0.3496], ["Si", 0.125, 0.125, 0.3035], ["Si", 0.375, 0.375, 0.3035], ["Si", 0.125, 0.625, 0.3035], ["Si", 0.375, 0.875, 0.3035], ["Si", 0.625, 0.125, 0.3035], ["Si", 0.875, 0.375, 0.3035], ["Si", 0.625, 0.625, 0.3035], ["Si", 0.875, 0.875, 0.3035], ["Si", 0.0, 0.0, 0.2601], ["Si", 0.25, 0.25, 0.2601], ["Si", 0.0, 0.5, 0.2601], ["Si", 0.25, 0.75, 0.2601], ["Si", 0.5, 0.0, 0.2601], ["Si", 0.75, 0.25, 0.2601], ["Si", 0.5, 0.5, 0.2601], ["Si", 0.75, 0.75, 0.2601], ["Si", 0.125, 0.375, 0.2168], ["Si", 0.375, 0.125, 0.2168], ["Si", 0.125, 0.875, 0.2168], ["Si", 0.375, 0.625, 0.2168], ["Si", 0.625, 0.375, 0.2168], ["Si", 0.875, 0.125, 0.2168], ["Si", 0.625, 0.875, 0.2168], ["Si", 0.875, 0.625, 0.2168], ["Si", 0.0, 0.25, 0.1734], ["Si", 0.25, 0.0, 0.1734], ["Si", 0.0, 0.75, 0.1734], ["Si", 0.25, 0.5, 0.1734], ["Si", 0.5, 0.25, 0.1734], ["Si", 0.75, 0.0, 0.1734], ["Si", 0.5, 0.75, 0.1734], ["Si", 0.75, 0.5, 0.1734], ["Si", 0.125, 0.125, 0.1301], ["Si", 0.375, 0.375, 0.1301], ["Si", 0.125, 0.625, 0.1301], ["Si", 0.375, 0.875, 0.1301], ["Si", 0.625, 0.125, 0.1301], ["Si", 0.875, 0.375, 0.1301], ["Si", 0.625, 0.625, 0.1301], ["Si", 0.875, 0.875, 0.1301], ["Si", 0.0015, 0.9949, 0.086], ["Si", 0.2561, 0.2498, 0.0858], ["Si", 0.0035, 0.4949, 0.0866], ["Si", 0.255, 0.7478, 0.0852], ["Si", 0.5008, 0.997, 0.0851], ["Si", 0.7496, 0.2536, 0.0858], ["Si", 0.5023, 0.4939, 0.0847], ["Si", 0.754, 0.7495, 0.0859], ["Si", 0.1316, 0.3737, 0.0423], ["Si", 0.3788, 0.1253, 0.0406], ["Si", 0.1299, 0.8718, 0.0411], ["Si", 0.3811, 0.6199, 0.0408], ["Si", 0.6274, 0.3728, 0.0376], ["Si", 0.8776, 0.1274, 0.0451], ["Si", 0.6296, 0.8728, 0.0413], ["Si", 0.8829, 0.6218, 0.0435], ["Si", 0.0225, 0.2286, 0.0015], ["Si", 0.2301, 0.0224, 0.9985], ["Si", 0.0284, 0.7207, 0.9989], ["Si", 0.2359, 0.5148, 0.9963], ["Si", 0.5255, 0.2203, 0.9933], ["Si", 0.7394, 0.0222, 0.0011], ["Si", 0.5269, 0.7252, 0.9979], ["Si", 0.7408, 0.5231, 0.9982], ["O", 0.5816, 0.4335, 0.6256], ["Al", 0.5149, 0.9078, 0.8405], ["O", 0.1543, 0.5537, 0.7552], ["O", 0.3029, 0.1494, 0.7617], ["Al", 0.0955, 0.3948, 0.5299], ["O", 0.0162, 0.5095, 0.8851], ["Al", 0.5473, 0.625, 0.7564], ["O", 0.6689, 0.581, 0.7207], ["O", 0.0333, 0.6922, 0.8258], ["Sc", 0.0955, 0.106, 0.5196], ["O", 0.9702, 0.2938, 0.9601], ["Sc", 0.362, 0.1848, 0.5179], ["O", 0.439, 0.5059, 0.4838], ["O", 0.9668, 0.3144, 0.5483], ["O", 0.9789, 0.0305, 0.5602], ["O", 0.007, 0.7472, 0.5372], ["Al", 0.4162, 0.5886, 0.53], ["O", 0.4335, 0.5368, 0.7337], ["O", 0.7521, 0.7809, 0.9031], ["Sc", 0.6781, 0.7471, 0.6869], ["O", 0.6856, 0.3388, 0.797], ["Al", 0.9396, 0.5698, 0.8402], ["Sc", 0.1116, 0.6675, 0.6893], ["O", 0.7533, 0.8535, 0.7364], ["O", 0.9825, 0.5094, 0.6994], ["Al", 0.4639, 0.6107, 0.8534], ["Al", 0.7199, 0.6731, 0.5348], ["Sc", 0.2269, 0.6207, 0.6029], ["O", 0.4594, 0.7692, 0.8602], ["Sc", 0.6593, 0.9264, 0.5908], ["O", 0.6926, 0.344, 0.6982], ["O", 0.4606, 0.7698, 0.9552], ["Sc", 0.1088, 0.8683, 0.8467], ["Sc", 0.4122, 0.8365, 0.6508], ["O", 0.9897, 0.213, 0.6418], ["Al", 0.6193, 0.9213, 0.7621], ["O", 0.0568, 0.0708, 0.7231], ["Sc", 0.9138, 0.6602, 0.5988], ["O", 0.5269, 0.1927, 0.5487], ["O", 0.5226, 0.6773, 0.6467], ["O", 0.4428, 0.969, 0.7946], ["Al", 0.5048, 0.1592, 0.8946], ["O", 0.2816, 0.7463, 0.6972], ["O", 0.9018, 0.2338, 0.8683], ["O", 0.9484, 0.908, 0.8815], ["O", 0.759, 0.4288, 0.8698], ["Sc", 0.4367, 0.1377, 0.7114], ["O", 0.0255, 0.7678, 0.7341], ["O", 0.34, 0.2648, 0.4626], ["Sc", 0.3298, 0.8712, 0.5534], ["Sc", 0.5979, 0.2485, 0.6071], ["Al", 0.1125, 0.6994, 0.7768], ["O", 0.6457, 0.1724, 0.8731], ["O", 0.7358, 0.0796, 0.6191], ["O", 0.0747, 0.2483, 0.7912], ["O", 0.7962, 0.4899, 0.951], ["O", 0.3907, 0.2466, 0.8661], ["Sc", 0.3274, 0.1075, 0.8242], ["Al", 0.8517, 0.4098, 0.5709], ["O", 0.4505, 0.0067, 0.8805], ["Sc", 0.1783, 0.5948, 0.903], ["O", 0.2787, 0.4713, 0.9477], ["Sc", 0.3403, 0.8566, 0.7451], ["O", 0.891, 0.4801, 0.7965], ["O", 0.2582, 0.0307, 0.5293], ["O", 0.4826, 0.9059, 0.5828], ["O", 0.147, 0.3152, 0.7128], ["Al", 0.9517, 0.1606, 0.693], ["O", 0.6304, 0.1158, 0.9841], ["O", 0.5244, 0.7851, 0.7456], ["O", 0.9547, 0.9296, 0.8026], ["O", 0.2865, 0.9751, 0.9547], ["O", 0.1234, 0.1239, 0.9879], ["O", 0.1266, 0.533, 0.5569], ["Sc", 0.9262, 0.9238, 0.7413], ["O", 0.8217, 0.0692, 0.6997], ["O", 0.22, 0.8106, 0.7918], ["O", 0.9834, 0.9839, 0.4779], ["O", 0.4029, 0.3201, 0.6995], ["O", 0.8023, 0.6629, 0.6522], ["O", 0.0658, 0.6904, 0.6294], ["O", 0.5466, 0.1525, 0.6581], ["Al", 0.1213, 0.6526, 0.513], ["O", 0.9649, 0.7628, 0.9557], ["Al", 0.7519, 0.2441, 0.8415], ["O", 0.3839, 0.5289, 0.5815], ["O", 0.2824, 0.7982, 0.608], ["Sc", 0.0148, 0.4052, 0.7576], ["O", 0.1335, 0.62, 0.979], ["O", 0.9098, 0.4608, 0.6212], ["O", 0.7235, 0.0041, 0.5344], ["O", 0.9067, 0.2906, 0.723], ["O", 0.6617, 0.9003, 0.8175], ["O", 0.8779, 0.3695, 0.4491], ["O", 0.8147, 0.9763, 0.9608], ["Al", 0.7241, 0.4879, 0.8172], ["Sc", 0.7079, 0.5978, 0.906], ["Sc", 0.7418, 0.2259, 0.7483], ["O", 0.1669, 0.043, 0.841], ["O", 0.0591, 0.4947, 0.4839], ["Sc", 0.8914, 0.8915, 0.526], ["O", 0.6376, 0.6279, 0.9812], ["O", 0.2063, 0.7717, 0.8934], ["O", 0.3196, 0.5361, 0.8647], ["O", 0.1573, 0.7121, 0.4621], ["Sc", 0.984, 0.1203, 0.8277], ["O", 0.3761, 0.9717, 0.6955], ["O", 0.1294, 0.136, 0.4485], ["Al", 0.8713, 0.8638, 0.9286], ["O", 0.5708, 0.5763, 0.8095], ["O", 0.7103, 0.2088, 0.4772], ["O", 0.2091, 0.5065, 0.6582], ["O", 0.6076, 0.0694, 0.7336], ["Sc", 0.3597, 0.8592, 0.9152], ["O", 0.6202, 0.9026, 0.6578], ["O", 0.7656, 0.7575, 0.4878], ["Sc", 0.4018, 0.4026, 0.9036], ["Sc", 0.0582, 0.3905, 0.6573], ["Al", 0.1525, 0.1832, 0.7474], ["Sc", 0.8196, 0.8293, 0.8417], ["Sc", 0.8839, 0.1579, 0.5918], ["O", 0.7531, 0.2889, 0.579], ["O", 0.5008, 0.0487, 0.481], ["O", 0.8167, 0.1427, 0.799], ["Sc", 0.8087, 0.4924, 0.6815], ["O", 0.6207, 0.6189, 0.4485], ["O", 0.7774, 0.7868, 0.5717], ["O", 0.4806, 0.2522, 0.9437], ["O", 0.1952, 0.2686, 0.5307], ["O", 0.5378, 0.5305, 0.8956], ["Sc", 0.9034, 0.3713, 0.9099], ["O", 0.5681, 0.6349, 0.551], ["O", 0.8148, 0.5513, 0.5493], ["O", 0.3609, 0.8691, 0.4516], ["Al", 0.6726, 0.0522, 0.6742], ["Sc", 0.2814, 0.4531, 0.7166], ["Al", 0.526, 0.5718, 0.6048], ["O", 0.7899, 0.6391, 0.8418], ["Sc", 0.5423, 0.4347, 0.6908], ["Al", 0.6277, 0.114, 0.511], ["O", 0.2914, 0.6957, 0.5297]]}, "structure_after_r2scan": {"lattice_angstrom": [[10.88, 0.0, 0.0], [0.0, 10.88, 0.0], [0.0, 0.0, 31.37]], "sites_fractional": [["Si", 0.0234, 0.0296, 0.4303], ["Si", 0.2402, 0.2264, 0.4263], ["Si", 0.9845, 0.4687, 0.4372], ["Si", 0.2542, 0.7739, 0.4309], ["Si", 0.4618, 0.975, 0.4373], ["Si", 0.7667, 0.272, 0.4356], ["Si", 0.5054, 0.5258, 0.4383], ["Si", 0.7242, 0.7236, 0.4379], ["Si", 0.1249, 0.3748, 0.3902], ["Si", 0.3733, 0.1109, 0.3864], ["Si", 0.1238, 0.8839, 0.3874], ["Si", 0.3713, 0.6302, 0.3917], ["Si", 0.6172, 0.3783, 0.3954], ["Si", 0.8716, 0.1314, 0.391], ["Si", 0.6208, 0.8747, 0.3963], ["Si", 0.877, 0.6225, 0.3963], ["Si", 0.9998, 0.2502, 0.3463], ["Si", 0.2479, 0.9975, 0.3428], ["Si", 0.9967, 0.7481, 0.3487], ["Si", 0.2506, 0.5018, 0.3475], ["Si", 0.5011, 0.2497, 0.3484], ["Si", 0.7473, 0.9983, 0.3494], ["Si", 0.5006, 0.7516, 0.3481], ["Si", 0.7481, 0.4998, 0.3496], ["Si", 0.125, 0.125, 0.3035], ["Si", 0.375, 0.375, 0.3035], ["Si", 0.125, 0.625, 0.3035], ["Si", 0.375, 0.875, 0.3035], ["Si", 0.625, 0.125, 0.3035], ["Si", 0.875, 0.375, 0.3035], ["Si", 0.625, 0.625, 0.3035], ["Si", 0.875, 0.875, 0.3035], ["Si", 0.0, 0.0, 0.2601], ["Si", 0.25, 0.25, 0.2601], ["Si", 0.0, 0.5, 0.2601], ["Si", 0.25, 0.75, 0.2601], ["Si", 0.5, 0.0, 0.2601], ["Si", 0.75, 0.25, 0.2601], ["Si", 0.5, 0.5, 0.2601], ["Si", 0.75, 0.75, 0.2601], ["Si", 0.125, 0.375, 0.2168], ["Si", 0.375, 0.125, 0.2168], ["Si", 0.125, 0.875, 0.2168], ["Si", 0.375, 0.625, 0.2168], ["Si", 0.625, 0.375, 0.2168], ["Si", 0.875, 0.125, 0.2168], ["Si", 0.625, 0.875, 0.2168], ["Si", 0.875, 0.625, 0.2168], ["Si", 0.0, 0.25, 0.1734], ["Si", 0.25, 0.0, 0.1734], ["Si", 0.0, 0.75, 0.1734], ["Si", 0.25, 0.5, 0.1734], ["Si", 0.5, 0.25, 0.1734], ["Si", 0.75, 0.0, 0.1734], ["Si", 0.5, 0.75, 0.1734], ["Si", 0.75, 0.5, 0.1734], ["Si", 0.125, 0.125, 0.1301], ["Si", 0.375, 0.375, 0.1301], ["Si", 0.125, 0.625, 0.1301], ["Si", 0.375, 0.875, 0.1301], ["Si", 0.625, 0.125, 0.1301], ["Si", 0.875, 0.375, 0.1301], ["Si", 0.625, 0.625, 0.1301], ["Si", 0.875, 0.875, 0.1301], ["Si", 0.9998, 0.9968, 0.0863], ["Si", 0.2547, 0.2511, 0.0862], ["Si", 0.0018, 0.4967, 0.0869], ["Si", 0.2525, 0.7497, 0.0854], ["Si", 0.4998, 0.9983, 0.0854], ["Si", 0.7483, 0.2544, 0.086], ["Si", 0.5005, 0.4955, 0.0851], ["Si", 0.7519, 0.751, 0.0861], ["Si", 0.1293, 0.3754, 0.0429], ["Si", 0.3764, 0.1262, 0.0412], ["Si", 0.1271, 0.8741, 0.0414], ["Si", 0.3784, 0.622, 0.0414], ["Si", 0.6246, 0.3744, 0.0379], ["Si", 0.8759, 0.1289, 0.0452], ["Si", 0.6273, 0.8745, 0.0414], ["Si", 0.8799, 0.6233, 0.0438], ["Si", 0.0205, 0.2315, 0.0023], ["Si", 0.2273, 0.0253, 0.9994], ["Si", 0.0238, 0.7242, 0.9998], ["Si", 0.2323, 0.5179, 0.998], ["Si", 0.5219, 0.2218, 0.9945], ["Si", 0.7368, 0.0244, 0.0018], ["Si", 0.5222, 0.7279, 0.9986], ["Si", 0.7364, 0.5259, 0.9992], ["O", 0.5876, 0.4422, 0.6271], ["Al", 0.5065, 0.9108, 0.8405], ["O", 0.1415, 0.5587, 0.754], ["O", 0.295, 0.1535, 0.7615], ["Al", 0.0924, 0.3936, 0.5294], ["O", 0.0091, 0.5158, 0.8858], ["Al", 0.5384, 0.6284, 0.7561], ["O", 0.6587, 0.5849, 0.72], ["O", 0.0196, 0.6986, 0.825], ["Sc", 0.0931, 0.1046, 0.5194], ["O", 0.9685, 0.2988, 0.9608], ["Sc", 0.3595, 0.1831, 0.5174], ["O", 0.4394, 0.5038, 0.4845], ["O", 0.9631, 0.3154, 0.5487], ["O", 0.9741, 0.0323, 0.5603], ["O", 0.0031, 0.7459, 0.5381], ["Al", 0.4134, 0.5856, 0.5307], ["O", 0.4238, 0.54, 0.7339], ["O", 0.7469, 0.7838, 0.9038], ["Sc", 0.6709, 0.7504, 0.6867], ["O", 0.6768, 0.3433, 0.7983], ["Al", 0.9308, 0.5737, 0.8407], ["Sc", 0.1024, 0.6704, 0.6889], ["O", 0.7441, 0.8563, 0.7368], ["O", 0.9688, 0.5075, 0.698], ["Al", 0.4555, 0.614, 0.8538], ["Al", 0.7143, 0.6768, 0.5335], ["Sc", 0.2228, 0.6225, 0.6022], ["O", 0.4509, 0.7725, 0.8605], ["Sc", 0.654, 0.9295, 0.5903], ["O", 0.6826, 0.3473, 0.7001], ["O", 0.4549, 0.771, 0.9556], ["Sc", 0.1013, 0.8711, 0.847], ["Sc", 0.4057, 0.8419, 0.6495], ["O", 0.9786, 0.2184, 0.6428], ["Al", 0.6099, 0.9234, 0.7622], ["O", 0.0478, 0.0752, 0.724], ["Sc", 0.9082, 0.6623, 0.5973], ["O", 0.524, 0.1936, 0.5491], ["O", 0.5141, 0.6824, 0.6469], ["O", 0.4338, 0.9715, 0.7947], ["Al", 0.4975, 0.1633, 0.8953], ["O", 0.2709, 0.7511, 0.6967], ["O", 0.897, 0.2379, 0.869], ["O", 0.9425, 0.9094, 0.8817], ["O", 0.7538, 0.4321, 0.8702], ["Sc", 0.4287, 0.1409, 0.7108], ["O", 0.0137, 0.7713, 0.7332], ["O", 0.336, 0.265, 0.4631], ["Sc", 0.3272, 0.8694, 0.5518], ["Sc", 0.594, 0.2521, 0.6067], ["Al", 0.0993, 0.704, 0.7762], ["O", 0.6386, 0.1796, 0.8743], ["O", 0.7291, 0.0847, 0.6192], ["O", 0.0683, 0.254, 0.7914], ["O", 0.7903, 0.4928, 0.9516], ["O", 0.3832, 0.2501, 0.8666], ["Sc", 0.321, 0.1117, 0.8243], ["Al", 0.8463, 0.4124, 0.5689], ["O", 0.444, 0.0109, 0.8804], ["Sc", 0.1707, 0.5992, 0.9051], ["O", 0.274, 0.4751, 0.949], ["Sc", 0.3298, 0.8601, 0.7445], ["O", 0.8825, 0.4844, 0.797], ["O", 0.2552, 0.0298, 0.5302], ["O", 0.4769, 0.908, 0.5829], ["O", 0.1364, 0.3188, 0.7124], ["Al", 0.9419, 0.1643, 0.6939], ["O", 0.6272, 0.118, 0.985], ["O", 0.5146, 0.7882, 0.7453], ["O", 0.9452, 0.9349, 0.8026], ["O", 0.2842, 0.9791, 0.9552], ["O", 0.1208, 0.1267, 0.9883], ["O", 0.1231, 0.5308, 0.5573], ["Sc", 0.9167, 0.9284, 0.7413], ["O", 0.8135, 0.0706, 0.6995], ["O", 0.2082, 0.8139, 0.7908], ["O", 0.9818, 0.983, 0.4779], ["O", 0.3934, 0.3237, 0.6993], ["O", 0.794, 0.6665, 0.6512], ["O", 0.0597, 0.6907, 0.6288], ["O", 0.5401, 0.1575, 0.6581], ["Al", 0.1163, 0.6509, 0.5128], ["O", 0.961, 0.7654, 0.9562], ["Al", 0.7455, 0.2512, 0.8429], ["O", 0.3834, 0.5277, 0.5829], ["O", 0.2763, 0.8006, 0.6069], ["Sc", 0.0036, 0.409, 0.7571], ["O", 0.1301, 0.6237, 0.9806], ["O", 0.9028, 0.4654, 0.6193], ["O", 0.7204, 0.0076, 0.5351], ["O", 0.896, 0.289, 0.7256], ["O", 0.6531, 0.9021, 0.8175], ["O", 0.8762, 0.3695, 0.4504], ["O", 0.8114, 0.9797, 0.961], ["Al", 0.7153, 0.4925, 0.8178], ["Sc", 0.7008, 0.601, 0.9071], ["Sc", 0.7314, 0.2285, 0.7497], ["O", 0.1606, 0.0456, 0.8405], ["O", 0.056, 0.4958, 0.4838], ["Sc", 0.8883, 0.8924, 0.5256], ["O", 0.6332, 0.6306, 0.982], ["O", 0.1993, 0.775, 0.8939], ["O", 0.3116, 0.5397, 0.8662], ["O", 0.1563, 0.716, 0.4635], ["Sc", 0.9768, 0.1256, 0.8275], ["O", 0.3689, 0.9754, 0.6948], ["O", 0.1277, 0.1355, 0.4488], ["Al", 0.8668, 0.866, 0.929], ["O", 0.5621, 0.5802, 0.8095], ["O", 0.7087, 0.2109, 0.4776], ["O", 0.201, 0.5099, 0.6586], ["O", 0.5987, 0.0714, 0.7338], ["Sc", 0.3543, 0.8623, 0.9158], ["O", 0.6139, 0.9068, 0.6576], ["O", 0.7638, 0.763, 0.4874], ["Sc", 0.3944, 0.4059, 0.9045], ["Sc", 0.05, 0.3948, 0.656], ["Al", 0.1445, 0.1879, 0.7475], ["Sc", 0.8124, 0.8318, 0.8419], ["Sc", 0.8783, 0.1604, 0.5912], ["O", 0.7486, 0.2921, 0.5787], ["O", 0.4979, 0.0489, 0.4816], ["O", 0.8078, 0.1474, 0.8005], ["Sc", 0.7957, 0.4945, 0.6778], ["O", 0.6201, 0.6201, 0.451], ["O", 0.7723, 0.789, 0.5712], ["O", 0.474, 0.254, 0.9449], ["O", 0.1911, 0.2666, 0.5309], ["O", 0.5309, 0.5337, 0.8957], ["Sc", 0.8983, 0.3754, 0.9111], ["O", 0.563, 0.64, 0.5512], ["O", 0.808, 0.554, 0.548], ["O", 0.36, 0.8685, 0.4535], ["Al", 0.665, 0.0562, 0.674], ["Sc", 0.2718, 0.4555, 0.7167], ["Al", 0.5247, 0.5769, 0.6051], ["O", 0.7804, 0.6423, 0.8424], ["Sc", 0.533, 0.438, 0.6912], ["Al", 0.6249, 0.1162, 0.5108], ["O", 0.2874, 0.6907, 0.5309]]}, "definitions": "The barrier for holes is the channel's valence edge less the insulator's, and that for electrons is the insulator's conduction edge less the channel's. By our own rule, the glass's valence edge passes over one filled level for every 20 anions, which in oxides usually puts it 0.2 to 0.7 eV under the highest, and with nitrogen can put it further. Its conduction edge passes over up to as many empty levels that are spread over fewer than ten atoms.", "run_times": ["r²SCAN and HSE06 on the channel's crystal in our DFT code (8 atoms): 26 s on 16 vCPUs (Intel Xeon).", "melt, quench and vibrations of the glass with PET-MAD, 6 runs (115 atoms): 2,468 to 2,528 s each on 4 vCPUs (AMD EPYC).", "r²SCAN relaxation of the glass in our DFT code, 6 runs (115 atoms): 87 to 407 s each on 16 vCPUs (AMD EPYC, Intel Xeon).", "levels of the glass in our DFT code, once with HSE06 and twice with dielectric-dependent PBE0, 6 runs (115 atoms): 326 to 812 s each on 16 vCPUs (AMD EPYC, Intel Xeon).", "melt and quench of the insulator on the channel with PET-MAD, 10 runs (229 atoms): 673 to 4,716 s each on 16 vCPUs (AMD EPYC, Intel Xeon).", "r²SCAN relaxation of the stack in our DFT code, 10 runs (229 atoms): 93 to 217 s each on 16 vCPUs (AMD EPYC)."]}